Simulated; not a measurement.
{"formula": "GdCo3", "space_group": "R-3m", "property": "magnetic ground state among collinear orders", "method": {"name": "r²SCAN", "program": "dft", "known_error": "On metals of V to Ni other than oxides and halides in our tests, it told rightly whether a magnet has a net moment or is an antiferromagnet in 82 of 96, made strong magnets' net moments 14% too large on average, and gave moments to 13 of 22 that have no magnetic order."}, "notes": ["The moments are spins alone, and a site's is that within a sphere whose radius is about 0.4 of its atom's shortest bond.", "A label such as Gd1 counts that element's sites, in the structure's order.", "The polarisation is averaged over about 0.1 eV.", "Moments that are too large can reverse the polarisation's sign, as they do in iron.", "In our tests r²SCAN made most magnetic metals' net moments too large, a few by over half. A weak moment can be several times too large, and even a large one may not be real."], "caution": "Some of these results are doubtful; see the notes after them.", "values": {"magnetic_order": "ferrimagnetic", "kind_of_order_is_decided_in_this_method": true, "net_moment_μB_per_formula_unit": 3.17, "magnetisation_T": 0.62, "site_moments_μB": {"Gd1": 7.32, "Gd2": 7.39, "Co1": -1.59, "Co2": -1.87, "Co3": -1.7}, "spin_polarisation_at_fermi_level_percent": 56, "list_of_orders": [{"order": "the ground state's order (spins opposed in none of the Co2–Co3 pairs at 2.34 Å, none of the Gd2–Gd2 pairs at 3.13 Å, none of the Gd1–Gd2 pairs at 3.44 Å and all of the Co2–Gd1 pairs at 2.92 Å)", "energy_meV_per_magnetic_atom": -92}, {"order": "spins opposed in none of the Co2–Co3 pairs at 2.34 Å, none of the Gd2–Gd2 pairs at 3.13 Å, all of the Gd1–Gd2 pairs at 3.44 Å and none of the Co2–Gd1 pairs at 2.92 Å", "energy_meV_per_magnetic_atom": -61}, {"order": "spins opposed in none of the Co2–Co3 pairs at 2.34 Å, all of the Gd2–Gd2 pairs at 3.13 Å, half of the Gd1–Gd2 pairs at 3.44 Å and all of the Co2–Gd1 pairs at 2.92 Å", "energy_meV_per_magnetic_atom": -58}, {"order": "parallel spins", "energy_meV_per_magnetic_atom": 0}, {"order": "spins opposed in all of the Co2–Co3 pairs at 2.34 Å, none of the Gd2–Gd2 pairs at 3.13 Å, none of the Gd1–Gd2 pairs at 3.44 Å and none of the Co2–Gd1 pairs at 2.92 Å", "energy_meV_per_magnetic_atom": 97}]}, "measured": ["Measured: saturation moment per atom 0.55 μB."], "structure": {"cell": {"a": 5.06, "c": 24.141}, "sites": [["Gd", "3a", 0, 0, 0], ["Gd", "6c", 0, 0, 0.1419], ["Co", "3b", 0, 0, 0.5], ["Co", "6c", 0, 0, 0.3271], ["Co", "18h", 0.1745, 0.8255, 0.2534]], "relaxed_in": "r²SCAN", "starting_structure": "a calculated one from the Open Quantum Materials Database"}, "ground_state": {"method": "r²SCAN", "program": "dft", "energy_above_hull_meV_per_atom": 0}, "notes_on_the_results": {"notes": ["By their coarse meshes of k-points, the list's energies can be several meV off.", "Learned potentials relaxed some other structures of this formula and put them higher, and DFT didn't calculate them, so one may still be lower.", "Spins are parallel out to 2.65 Å, and opposed in all of the Co2–Gd1 pairs at 2.93 Å and in none of the Co2–Co2 pairs at 2.94 Å.", "This is the lowest state found from 74 collinear starts. The list's distances and energies, per Gd or Co atom, are from rougher runs with fewer k-points, on the structure relaxed from parallel spins. With the two compared states relaxed and with the full k-points, this state lies 92 meV per Gd or Co atom below parallel spins. The list leaves out further states, from −29 up."]}}